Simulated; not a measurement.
{"formula": "CsBr", "space_group": "Pm-3m", "property": "sound speeds, the Debye temperature, and rough estimates of the thermal conductivity", "method": {"name": "Christoffel's equation for sound, starting from the crystal as relaxed in vdW-DF-cx", "program": "VASP 6.6.1", "run_in": "vdW-DF-cx", "by_quantity": ["Debye temperature, longitudinal speed of sound, transverse speed of sound: vdW-DF-cx, from the elastic constants"], "in_general": "The elastic constants, from strained cells in the ground state's own method, give the speeds and the Debye temperature. Cahill's model gives the conductivity of a glass, and Slack's formula a rough one for the crystal, with no scattering calculated and the anharmonicity guessed from Poisson's ratio. In our test on 51 measured crystals, with r²SCAN's elastic constants, Slack's was typically off by a factor of 2.6, either way. The ground state's own program gives the stresses. Our own scripts fit the elastic constants to them, and apply the published formulas."}, "values": {"longitudinal_sound_speed_of_a_polycrystal_in_km/s": 2.54, "shear_sound_speed_of_a_polycrystal_in_km/s": 1.52, "Debye_mean_of_the_sound_speeds_in_km/s": 1.68, "highest_sound_speed_in_any_direction_in_km/s": 2.61, "lowest_sound_speed_in_any_direction_in_km/s": 1.47, "acoustic_impedance_of_a_polycrystal_in_MRayl": 11.7, "Debye_temperature_from_the_elastic_constants_in_K": 148, "least_lattice_thermal_conductivity_at_300_K_by_Cahill's_model_in_W/(m_K)": 0.27, "lattice_thermal_conductivity_at_300_K_by_Slack's_formula_in_W/(m_K)": 4.1}, "structure": {"cell": {"a": 4.253}, "sites": [["Cs", "1a", 0, 0, 0], ["Br", "1b", 0.5, 0.5, 0.5]], "relaxed_in": "vdW-DF-cx", "starting_structure": "a measured one from the Crystallography Open Database"}, "notes_on_the_results": {"notes": ["Sound, from the elastic constants by VASP's vdW-DF-cx: in a polycrystal 2.54 km/s lengthwise and 1.52 in shear, from a bulk modulus of 15.6 GPa, a shear modulus of 10.6 GPa and a density of 4.60 g/cm³. Its acoustic impedance is 11.7 MRayl.", "The three waves' speeds in km/s are 2.61, 1.47 and 1.47 along a. Over all directions they range from 1.47 to 2.61.", "Debye temperature: 148 K, from a mean speed of 1.68 km/s, which is over the single crystal's directions and weights the slowest waves most.", "Cahill's model gives 0.27 W/(m K) at 300 K for the conductivity that its lattice would have as a glass, which is roughly the least that it could have.", "Slack's formula gives 4.1 W/(m K) at 300 K, for 2 atoms in the primitive cell and a Grüneisen parameter of 1.38, which is only guessed from Poisson's ratio, 0.22. No scattering of phonons was calculated."]}, "run_times": {"this_calculation": ["The learned potential PET-OMat, finite-difference Hessian to precondition DFT's relaxation, 2 runs (2 atoms): 1 s each on 4 vCPUs (AMD EPYC).", "VASP, vdW-DF-cx relaxation in a fixed cell for the elastic constants, 2 runs (2 atoms, 256 k-points, 1 step): 15 to 19 s each on 16 vCPUs.", "Together these used 9.2 vCPU-minutes."]}}